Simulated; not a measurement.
{"molecule": "NbMe2", "what": "How dimethylniobium ionises, takes up an electron and breaks into ions, in the gas", "formula": "C2H6Nb", "ligands": {"Me": "methyl"}, "about": "Each species is calculated as one molecule in vacuum, in its lowest form found. Molecules are chosen to fill series, and some have never been made.", "series": ["The ions of MMe2, in the gas", "The ions of NbX2, in the gas", "The ions of NbMeₙ, in the gas", "Ions by the loss of Me from MMe2, in the gas", "Ions by the loss of X from NbX2, in the gas", "Ions by the loss of Me from NbMeₙ, in the gas"], "method": {"program": "PySCF 2.15.1, with density fitting. Our own code converges most of its orbitals, by direct minimisation, moves the atoms, and does some of its sums in a faster order.", "structures": "Relaxed in ωB97X-D3(BJ) and def2-TZVP (def2-SVP on C and H past 12 atoms), with core potentials beyond Kr, and with diffuse s and p functions for an anion. Differences of its forces gave the harmonic vibrations. Hirshfeld's charges and spins rest on spherical, spin-restricted Hartree–Fock atoms in their ground configurations, with fractional fillings.", "search": "A neutral's shapes, conformers and spins were searched with the learned potential OrbMol-v2, and then with DFT. Each ion was relaxed in its likely spins, first in def2-SVP, from the neutral's structure, from forms that the potential proposed and, with up to 8 atoms, from stretched and bent ones. It's the lowest form that any start reached, even if its bonds changed. Other isomers weren't searched for, and may lie lower.", "energies": "Differences of single points on those structures, with all electrons and scalar relativity (X2C), in x2c-TZVPPall with diffuse s, p and d functions (on H, x2c-TZVPall with a diffuse s). Each electronic state is the lowest found in ωB97X-D3(BJ), and the other methods start from it. Open shells are unrestricted, and so is a singlet where that was found to lower it. The main method is ωB97M-V, whose VV10 term is added after convergence, and B2GP-PLYP is a double hybrid. Each species has the spin that is lowest in ωB97M-V, unless all three other functionals put another lower. PBE0, and r²SCAN more so, tend to spread a hole or an extra electron too widely, which makes such ions too stable. An anion counts only if it holds its electron, in ωB97M-V and at its own structure, since the energy of one that doesn't depends on the basis.", "CCSD(T)": "On BHandHLYP's determinant of the same state, in x2c-QZVPPall with diffuse s to f functions (on H, x2c-TZVPPall with diffuse s and p). The empty orbitals are cut to the natural ones with fillings over about 10⁻⁴, and MP2 adds the rest. The valence is correlated, with the outer core of groups 1 to 12 and the filled d shell of groups 13 and 14. It isn't extrapolated to a complete basis.", "shared_terms": "Every method's value includes the same spin–orbit shift, from two-component X2C with Boettger's screening, in a split-valence basis, with 30% exact and 70% non-collinear Slater exchange, whose spin part is scaled where a transition metal's spin would otherwise change. In tests that scaling itself lowered a state by up to 0.14 eV (2% of an ionisation energy), and which states had it isn't recorded. The shift can also miss much of a degenerate level's lowering, which matters most in small radicals of heavy metals. Adiabatic values and thresholds are for 0 K, with the same unscaled zero-point energies. Vertical ones have none. An affinity is positive where the anion lies below the neutral.", "neutrals_whose_search_was_refined_in_PBE0-D3(BJ)_in_dft": ["CH3"]}, "checks_against_measurements": ["On 24 measured vertical ionisation energies of transition metals' compounds (d⁰ and d¹⁰ halides and oxides, metallocenes and two carbonyls), ωB97M-V is off by a mean of 0.22 eV (2.3%), which passes the limit of 5% that was set beforehand, as do its trends. It had no case like this one, so this counts as unchecked.", "On 23 measured adiabatic ionisation energies of transition metals' compounds (small oxides, carbonyls, Cp compounds and three monofluorides), ωB97M-V is off by a mean of 0.22 eV (2.9%), which passes the limit of 5% that was set beforehand, as do its trends. It had no case like this one, so this counts as unchecked.", "On 36 measured adiabatic electron affinities of transition metals' compounds (mostly oxides and carbonyls, with only two halides), ωB97M-V is off by a mean of 0.20 eV (9.8%), which passes the limit of 12% that was set beforehand, as do its trends. It had no case like this one, so this counts as unchecked.", "On 14 measured vertical detachment energies (two thirds of them of metal halides' closed-shell anions), ωB97M-V is off by a mean of 0.13 eV (2.7%), but that is too few to judge. It gave no value for 1 more. Its mean signed error is -2.0%, and its largest is 0.22 eV. Its differences between related molecules are 17% off, and 5 of the 5 that are clearly not zero have the right sign. The other methods' mean errors are PBE0-D3(BJ) 11.1% on 14, r²SCAN-D4 15.0% on 14, B2GP-PLYP-D3(BJ) 5.4% on 14, CCSD(T) 1.2% on 14.", "On 16 measured thresholds of dissociative ionisation (of halomethanes, three hydrides and three carbonyls), ωB97M-V is off by a mean of 0.25 eV (2.1%), which passes the limit of 3% that was set beforehand, as do its trends. It had no case like this one, so this counts as unchecked.", "Vertical affinities and the other thresholds have no check of their own."], "check_of_the_search": "120 of these molecules, of up to 25 atoms, were drawn at random and calculated again from other starts, with twice the search. Of 63 main-group ones, 59 kept their ionisation energies and adiabatic affinity within 0.05 eV (about 0.5% of an ionisation energy), and in 1 a value changed by over 0.2 eV or only one search found the ion. Of 57 with a transition metal, 54 kept their ionisation energies and adiabatic affinity within 0.05 eV (about 0.5% of an ionisation energy), and in none a value changed by over 0.2 eV or only one search found the ion.", "check_in_a_second_code": "Psi4 1.11 repeated ωB97M-V's single points for 56 small molecules drawn at random, from its own first guess and with no search for the electronic state. Of 99 adiabatic ionisation energies and affinities, 88 agree within 0.02 eV (about 0.2% of an ionisation energy, or 1% of an affinity), and 9 differ by over 0.1 eV. In 8 of those Psi4's total energies are the higher, as they would be if it stopped in a higher state. The median difference is 0.3 meV. ", "doubts": ["Some of these results are doubtful; see the notes after them."], "ionisation": {"vertical_ionisation_energy": {"eV": {"ωB97M-V": 6.84, "PBE0-D3(BJ)": 6.9, "r²SCAN-D4": 6.87, "B2GP-PLYP-D3(BJ)": 6.84, "CCSD(T)": 6.92}, "agreement": "They agree on its sign, and span 0.08 eV (1% of ωB97M-V's).", "of_which_eV": {"spin–orbit": 0.0}}, "adiabatic_ionisation_energy": {"eV": {"ωB97M-V": 6.64, "PBE0-D3(BJ)": 6.67, "r²SCAN-D4": 6.62, "B2GP-PLYP-D3(BJ)": 6.59, "CCSD(T)": 6.69}, "agreement": "They agree on its sign, and span 0.10 eV (2% of ωB97M-V's).", "of_which_eV": {"zero-point": 0.01, "spin–orbit": 0.0}}, "the_ion's_relaxation_from_the_neutral's_structure_in_ωB97M-V_eV": -0.22, "the_orbital_that_is_emptied_in_ωB97M-V": {"percent_on": {"Nb 4d": 63, "Nb 5s": 28}, "rms_radius_Å": 1.6, "without_that_electron_it_is_a": "triplet"}}, "attachment": {"vertical_electron_affinity": {"eV": {"ωB97M-V": 0.52, "PBE0-D3(BJ)": 0.34, "r²SCAN-D4": 0.34, "B2GP-PLYP-D3(BJ)": 0.36, "CCSD(T)": 0.61}, "agreement": "They agree on its sign, and span 0.27 eV (52% of ωB97M-V's).", "of_which_eV": {"spin–orbit": 0.0}}, "adiabatic_electron_affinity": {"eV": {"ωB97M-V": 0.58, "PBE0-D3(BJ)": 0.65, "r²SCAN-D4": 0.7, "B2GP-PLYP-D3(BJ)": 0.54, "CCSD(T)": 0.66}, "agreement": "They agree on its sign, and span 0.16 eV (28% of ωB97M-V's).", "of_which_eV": {"zero-point": 0.03, "spin–orbit": 0.0}}, "anion's_vertical_detachment_energy": {"eV": {"ωB97M-V": 0.71, "PBE0-D3(BJ)": 0.82, "r²SCAN-D4": 0.87, "B2GP-PLYP-D3(BJ)": 0.68, "CCSD(T)": 0.81}, "agreement": "They agree on its sign, and span 0.19 eV (27% of ωB97M-V's).", "of_which_eV": {"spin–orbit": -0.01}}, "the_ion's_relaxation_from_the_neutral's_structure_in_ωB97M-V_eV": -0.05, "the_extra_electron's_orbital_in_the_relaxed_anion_in_ωB97M-V": {"percent_on": {"Nb 4d": 94, "H 1s": 5}, "rms_radius_Å": 1.4, "without_that_electron_it_is_a": "quartet"}}, "breaking": {"a_threshold_is": "The least energy that an electron has to bring, for two parts at rest in their lowest forms. An ion can appear later than that, since no barrier or rate of breaking is calculated, and attachment happens only at the molecule's resonances, which aren't calculated either. A negative threshold means that the step gives out energy. To break a bond into neutrals or an ion pair, an electron usually has to excite the molecule first, which can take several eV more than the energy given. Only the breaks that are listed were calculated, and another, such as one within a ligand or the loss of H2 or HX, may need less.", "breaks": [{"parts": [{"species": "NbMe", "name": "methylniobium", "spins": {"NbMe": "quintet", "NbMe⁺": "quartet", "NbMe⁻": "quartet"}, "in_ωB97M-V_eV": {"adiabatic ionisation energy": 6.6, "adiabatic electron affinity": 0.67}}, {"species": "CH3", "name": "methyl radical", "spins": {"CH3": "doublet", "CH3⁺": "singlet", "CH3⁻": "singlet"}, "in_ωB97M-V_eV": {"adiabatic ionisation energy": 9.74, "adiabatic electron affinity": 0.05}}], "thresholds": [{"bond dissociation energy at 0 K": "NbMe2 → NbMe + CH3", "eV": {"ωB97M-V": 2.82, "PBE0-D3(BJ)": 2.73, "r²SCAN-D4": 2.62, "B2GP-PLYP-D3(BJ)": 2.81, "CCSD(T)": 2.83}, "agreement": "They agree on its sign, and span 0.21 eV (7% of ωB97M-V's).", "of_which_eV": {"zero-point": -0.11, "spin–orbit": -0.01}}, {"dissociative ionisation": "e⁻ + NbMe2 → NbMe⁺ + CH3 + 2 e⁻", "eV": {"ωB97M-V": 9.42, "PBE0-D3(BJ)": 9.49, "r²SCAN-D4": 9.41, "B2GP-PLYP-D3(BJ)": 9.44, "CCSD(T)": 9.52}, "agreement": "They agree on its sign, and span 0.11 eV (1% of ωB97M-V's).", "of_which_eV": {"zero-point": -0.13, "spin–orbit": 0.0}, "dissociation_energy_of_NbMe2⁺_into_these_in_ωB97M-V_eV": 2.78}, {"dissociative ionisation": "e⁻ + NbMe2 → NbMe + CH3⁺ + 2 e⁻", "eV": {"ωB97M-V": 12.55, "PBE0-D3(BJ)": 12.72, "r²SCAN-D4": 12.77, "B2GP-PLYP-D3(BJ)": 12.59, "CCSD(T)": 12.64}, "agreement": "They agree on its sign, and span 0.22 eV (2% of ωB97M-V's).", "of_which_eV": {"zero-point": -0.07, "spin–orbit": -0.01}, "dissociation_energy_of_NbMe2⁺_into_these_in_ωB97M-V_eV": 5.92}, {"dissociative attachment": "e⁻ + NbMe2 → NbMe⁻ + CH3", "eV": {"ωB97M-V": 2.14, "PBE0-D3(BJ)": 2.24, "r²SCAN-D4": 2.12, "B2GP-PLYP-D3(BJ)": 2.23, "CCSD(T)": 2.02}, "agreement": "They agree on its sign, and span 0.22 eV (10% of ωB97M-V's).", "of_which_eV": {"zero-point": -0.13, "spin–orbit": -0.02}, "dissociation_energy_of_NbMe2⁻_into_these_in_ωB97M-V_eV": 2.73}, {"dissociative attachment": "e⁻ + NbMe2 → NbMe + CH3⁻", "eV": {"ωB97M-V": 2.77, "PBE0-D3(BJ)": 2.8, "r²SCAN-D4": 2.75, "B2GP-PLYP-D3(BJ)": 2.86, "CCSD(T)": 2.78}, "agreement": "They agree on its sign, and span 0.11 eV (4% of ωB97M-V's).", "of_which_eV": {"zero-point": -0.14, "spin–orbit": -0.01}, "dissociation_energy_of_NbMe2⁻_into_these_in_ωB97M-V_eV": 3.35}, {"ion pair": "e⁻ + NbMe2 → NbMe⁺ + CH3⁻ + e⁻", "eV": {"ωB97M-V": 9.36, "PBE0-D3(BJ)": 9.56, "r²SCAN-D4": 9.54, "B2GP-PLYP-D3(BJ)": 9.49, "CCSD(T)": 9.47}, "agreement": "They agree on its sign, and span 0.20 eV (2% of ωB97M-V's).", "of_which_eV": {"zero-point": -0.16, "spin–orbit": 0.0}}]}], "notes": ["In ωB97M-V the lowest dissociative ionisation here is e⁻ + NbMe2 → NbMe⁺ + CH3 + 2 e⁻, at 9.42 eV. It's the lowest in the other methods too.", "In ωB97M-V the lowest dissociative attachment here is e⁻ + NbMe2 → NbMe⁻ + CH3, at 2.14 eV. It's the lowest in the other methods too."]}, "structures": [{"species": "NbMe2", "spin": "quartet", "⟨S²⟩_in_ωB97M-V": 3.76, "spins_relaxed": ["doublet", "quartet"], "electronic_energies_of_other_low_spins_over_this_one_eV": {"doublet": {"ωB97M-V": 0.32, "PBE0-D3(BJ)": 0.42, "r²SCAN-D4": 0.32, "B2GP-PLYP-D3(BJ)": 0.33, "note": "This is a mixture of spins (⟨S²⟩ is 1.41 in ωB97M-V), so the pure doublet's gap may differ much."}}, "starts_relaxed": {"by the learned potential": 22, "by DFT": 2}, "in_ωB97X-D3(BJ)": {"parts": [{"part": "Nb", "count": 1, "Hirshfeld_charge_e": 0.47, "Hirshfeld_spin": 2.88}, {"part": "Me", "count": 2, "distances_Å": {"Nb–C": 2.153}, "Hirshfeld_charge_e": -0.23, "Hirshfeld_spin": 0.06}], "angles_degrees": {"C–Nb–C": [128]}, "zero_point_energy_eV": 1.824, "atoms_Å": "Nb 0.000 0.000 0.000; C 0.858 -0.675 -1.856; H 0.456 -0.068 -2.683; H 1.937 -0.456 -1.799; H 0.739 -1.731 -2.111; C -0.967 -1.192 1.511; H -0.970 -2.276 1.364; H -2.015 -0.851 1.559; H -0.519 -0.973 2.492"}}, {"species": "NbMe2⁺", "spin": "triplet", "⟨S²⟩_in_ωB97M-V": 2.01, "spins_relaxed": ["singlet", "triplet", "quintet"], "electronic_energies_of_other_low_spins_over_this_one_eV": {"singlet": {"ωB97M-V": 0.26, "PBE0-D3(BJ)": 0.3, "r²SCAN-D4": 0.3, "B2GP-PLYP-D3(BJ)": 0.28, "note": "This is a mixture of spins (⟨S²⟩ is 0.98 in ωB97M-V), so the pure singlet's gap may differ much. It's probably about twice as large."}}, "starts_relaxed": {"by the learned potential": 32, "by DFT": 5}, "in_ωB97X-D3(BJ)": {"parts": [{"part": "Nb", "count": 1, "Hirshfeld_charge_e": 1.01, "Hirshfeld_spin": 1.91}, {"part": "Me", "count": 2, "distances_Å": {"Nb–C": 2.066}, "Hirshfeld_charge_e": 0.0, "Hirshfeld_spin": 0.04}], "angles_degrees": {"C–Nb–C": [112]}, "zero_point_energy_eV": 1.838, "atoms_Å": "Nb 0.000 0.000 0.000; C 0.470 -1.154 -1.648; H 0.690 -2.171 -1.286; H 1.379 -0.729 -2.102; H -0.322 -1.202 -2.401; C -1.903 0.794 -0.128; H -1.805 1.891 -0.095; H -2.465 0.456 0.757; H -2.447 0.508 -1.033"}}, {"species": "NbMe2⁻", "spin": "quintet", "⟨S²⟩_in_ωB97M-V": 6.01, "spins_relaxed": ["singlet", "triplet", "quintet"], "electronic_energies_of_other_low_spins_over_this_one_eV": {"triplet": {"ωB97M-V": -0.01, "PBE0-D3(BJ)": 0.28, "r²SCAN-D4": 0.35, "B2GP-PLYP-D3(BJ)": 0.1}, "singlet": {"ωB97M-V": 0.35, "PBE0-D3(BJ)": 0.53, "r²SCAN-D4": 0.45, "B2GP-PLYP-D3(BJ)": 0.21, "note": "This is a mixture of spins (⟨S²⟩ is 0.98 in ωB97M-V), so the pure singlet's gap may differ much."}}, "starts_relaxed": {"by the learned potential": 42, "by DFT": 7}, "in_ωB97X-D3(BJ)": {"parts": [{"part": "Nb", "count": 1, "Hirshfeld_charge_e": -0.14, "Hirshfeld_spin": 3.73}, {"part": "Me", "count": 2, "distances_Å": {"Nb–C": 2.236}, "Hirshfeld_charge_e": -0.43, "Hirshfeld_spin": 0.14}], "angles_degrees": {"C–Nb–C": [118]}, "zero_point_energy_eV": 1.796, "atoms_Å": "Nb 0.000 0.000 0.000; C 0.744 -0.869 -1.921; H 1.126 -0.050 -2.556; H 1.578 -1.578 -1.787; H -0.038 -1.382 -2.504; C -0.809 -1.399 1.544; H -0.064 -2.124 1.913; H -1.687 -1.971 1.203; H -1.136 -0.810 2.420"}}], "notes_on_the_results": {"doubts": ["The triplet of NbMe2⁻ lies too close to its quintet to be sure of its spin.", "The methods disagree on the spin of NbMe⁻: the sextet is lower in PBE0-D3(BJ) and r²SCAN-D4, by up to 0.17 eV. The relaxed NbMe⁻ is taken as the quartet in every method.", "In the reference determinant of B2GP-PLYP-D3(BJ), NbMe⁻ is a mixture of spins (⟨S²⟩ is 4.17, against 3.75 for a pure quartet), which makes B2GP-PLYP-D3(BJ) less sure.", "In the reference determinant of CCSD(T), NbMe2⁻ at the neutral's structure is a mixture of spins (⟨S²⟩ is 2.30, against 2.00 for a pure triplet), which makes CCSD(T) and B2GP-PLYP-D3(BJ) less sure."]}, "run_times": ["search over shapes, conformers and spins, with the learned potential OrbMol-v2, 2 runs (5 to 9 atoms): 14 to 20 s each on 4 vCPUs (AMD EPYC).", "ωB97X-D3(BJ) relaxations of a neutral species, with its vibrations, and its single points in four functionals and with spin–orbit coupling, and its ions at that structure, its Hartree–Fock orbitals and its dipole in small fields, in PySCF, 3 runs (4 to 9 atoms): 35 to 926 s each on 4 vCPUs (AMD EPYC).", "CCSD(T) in a quadruple-zeta basis, in PySCF, 6 runs (9 atoms): 222 to 420 s each on 8 vCPUs (AMD EPYC, Intel Xeon).", "search over the ions' shapes, conformers and spins, with the learned potential OrbMol-v2, 3 runs (4 to 9 atoms): 16 to 62 s each on 4 vCPUs (AMD EPYC).", "ωB97X-D3(BJ) relaxations of a cation, with its vibrations, and its single points in four functionals and with spin–orbit coupling, in PySCF, 3 runs (4 to 9 atoms): 17 to 465 s each on 4 vCPUs (AMD EPYC).", "ωB97X-D3(BJ) relaxations of an anion, with its vibrations, and its single points in four functionals and with spin–orbit coupling, in PySCF, 3 runs (4 to 9 atoms): 29 to 684 s each on 4 vCPUs (AMD EPYC).", "CCSD(T) in a quadruple-zeta basis, in PySCF, 6 runs (4 to 5 atoms): 9 to 621 s each on 4 vCPUs (AMD EPYC)."]}